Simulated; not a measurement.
{"formula": "Ti3WAl", "space_group": "C2/m", "property": "relaxed structure and formation energy", "method": {"name": "r²SCAN", "program": "dft", "known_error": "On alloys and other crystals with few anions or none in our tests, it missed measured formation enthalpies by 0.05 eV per atom and volumes by 1.5% on average. Its competing phases and elements may have used any of our builds. Put on one zero, their energies agreed within 0.13 meV per atom in nine of ten, but about one magnetic run in fifty ended in another state."}, "notes": ["A learned potential took the relaxation's first steps, and DFT finished it. No distortion of lower symmetry was looked for, except any that an order of spins or orbitals brings, so the crystal may be unstable against one.", "The values with spin–orbit coupling rest on a further run, with no atom moved and the spins started along c. All the others leave it out.", "The hull is built from a list of measured and predicted phases of these elements, in the same method. Most of those were relaxed by a learned potential and then loosely by DFT, which in a few left the potential's cell as it was.", "In our tests the cohesive energies of 22 transition metals missed by 0.4 eV per atom on average, and a compound carries its elements' errors in proportion.", "The states at the Fermi level are averaged over about 0.1 eV.", "A label such as Ti1 counts that element's sites, in the structure's order.", "The formation energy is relative to ω-Ti (lower in r²SCAN than its usual form), bcc W and fcc Al.", "Our list of phases has no other structure of this formula, so none was compared.", "r²SCAN can give a metal moments that are too large, or that the real one lacks, and can choose the wrong order."], "structure": {"cell": {"a": 9.765, "b": 4.54, "c": 7.727, "beta": 106.67}, "sites": [["Ti", "4i", 0.055, 0, 0.351], ["Ti", "4i", 0.2524, 0, 0.7593], ["Ti", "4i", 0.4411, 0, 0.14], ["W", "4i", 0.1412, 0, 0.0495], ["Al", "4i", 0.3556, 0, 0.4458]], "relaxed_in": "r²SCAN", "before_relaxation": {"source": "a calculated one from the Alexandria database", "space_group": "C2/m", "cell": {"a": 9.75, "b": 4.551, "c": 7.737, "beta": 106.81}, "sites": [["Ti", "4i", 0.0556, 0, 0.3524], ["Ti", "4i", 0.2512, 0, 0.7571], ["Ti", "4i", 0.4409, 0, 0.1387], ["W", "4i", 0.142, 0, 0.0495], ["Al", "4i", 0.356, 0, 0.445]]}}, "values": {"formation_energy_eV_per_atom": -0.194, "energy_above_hull_meV_per_atom": 60, "cohesive_energy_eV_per_atom": 5.32, "band_gap_eV": 0.0, "states_at_fermi_level_per_eV_per_atom": 0.84, "unenhanced_sommerfeld_coefficient_mJ_per_K2_per_mol_of_atoms": 1.98, "density_g_per_cm3": 7.17, "volume_Å3_per_atom": 16.41, "magnetic_order": "ferromagnetic", "kind_of_order_is_decided_in_this_method": true, "net_moment_μB_per_formula_unit": 1.03, "formation_energy_with_spin_orbit_eV_per_atom": -0.186, "band_gap_with_spin_orbit_eV": 0.0, "states_at_fermi_level_with_spin_orbit_per_eV_per_atom": 0.84, "dimensions_of_bonding": 3, "is_polar": false, "nearest_neighbours_Å": {"W–W": 2.64, "Ti–W": 2.69, "Al–Al": 2.7}, "neighbours": {"Ti1": "2 W at 2.69 and 3.14 Å, 5 Al (2 at 2.76, 1 at 2.81 and 2 at 3.21 Å) and 7 Ti at 2.81 to 3.22 Å", "Ti2": "3 W (2 at 2.75 and 1 at 2.76 Å), 3 Al (2 at 2.80 and 1 at 2.88 Å) and 8 Ti at 2.87 to 3.22 Å", "Ti3": "5 W (2 at 2.70, 1 at 2.81 and 2 at 3.20 Å), 2 Al at 2.72 and 3.25 Å and 7 Ti at 2.73 to 3.19 Å", "W": "3 W (1 at 2.64 and 2 at 3.35 Å), 10 Ti at 2.69 to 3.20 Å and 1 Al at 3.18 Å", "Al": "1 Al at 2.70 Å, 10 Ti at 2.72 to 3.25 Å and 1 W at 3.18 Å"}, "lowest_mixture_of_other_formulas": [{"formula": "Ti3Al", "space_group": "P6_3/mmc", "share_of_atoms": 0.64, "formation_energy_eV_per_atom": -0.296, "structure_is_from": "the Materials Project"}, {"formula": "TiW4", "space_group": "R-3m", "share_of_atoms": 0.2, "formation_energy_eV_per_atom": -0.085, "structure_is_from": "our own calculations"}, {"formula": "Ti2WAl", "space_group": "P4/mmm", "share_of_atoms": 0.16, "formation_energy_eV_per_atom": -0.294, "structure_is_from": "OQMD"}], "energy_above_that_mixture_meV_per_atom": 60}, "run_times": {"relaxation_and_ground_state": ["The learned potential PET-MAD, first guess at the structure, which DFT may not use (10 atoms): 13 s on 4 vCPUs (AMD EPYC).", "r²SCAN single point, 2 runs (10 atoms): 11 s (200 k-points, light settings) and 15 s (64 k-points, spin-polarised) on 4 vCPUs (AMD EPYC).", "r²SCAN single point, 24 runs (spin-polarised): from 8 s (10 atoms, 200 k-points, light settings) to 57 s (20 atoms, 120 k-points, light settings) on 16 vCPUs, summing to 9.7 min.", "r²SCAN relaxation, 4 runs (spin-polarised): from 23 s (10 atoms, 240 k-points, 6 steps) to 40 s (20 atoms, 120 k-points, 6 steps) on 16 vCPUs, summing to 2.1 min.", "r²SCAN single point, 9 runs (spin-polarised, light settings): from 28 s (10 atoms, 200 k-points) to 2.9 min (20 atoms, 120 k-points) on 16 vCPUs, summing to 11 min.", "r²SCAN single point with band energies (10 atoms, 576 k-points, bands at 369 k-points, spin-polarised): 27 s on 16 vCPUs (AMD EPYC).", "r²SCAN single point with density of states (10 atoms, 144 k-points, 1,152-point k-mesh for the density of states, spin-polarised): 18 s on 16 vCPUs (AMD EPYC).", "r²SCAN+SOC single point with density of states (10 atoms, 144 k-points, 1,152-point k-mesh for the density of states): 90 s on 16 vCPUs (Intel Xeon).", "Together these used 6.8 vCPU-hours."]}}